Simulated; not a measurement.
{"formula": "LaNi9In2", "space_group": "P4/mbm", "property": "magnetic ground state among collinear orders", "method": {"name": "r²SCAN", "program": "dft", "known_error": "On metals of V to Ni other than oxides and halides in our tests, it told rightly whether a magnet has a net moment or is an antiferromagnet in 82 of 96, made strong magnets' net moments 14% too large on average, and gave moments to 13 of 22 that have no magnetic order. Its competing phases and elements may have used one too. Put on one zero, their energies agreed within 0.13 meV per atom in nine of ten, but about one magnetic run in fifty ended in another state."}, "notes": ["The moments are spins alone, and a site's is that within a sphere whose radius is about 0.4 of its atom's shortest bond.", "A label such as Ni1 counts that element's sites, in the structure's order.", "r²SCAN can give a metal moments that are too large, or that the real one lacks, and can choose the wrong order."], "caution": "Some of these results are doubtful; see the notes after them.", "structure": {"cell": {"a": 8.23, "c": 4.892}, "sites": [["La", "2a", 0, 0, 0], ["Ni", "2c", 0, 0.5, 0.5], ["Ni", "8j", 0.0671, 0.2104, 0.5], ["Ni", "8k", 0.1756, 0.6756, 0.2543], ["In", "4g", 0.3766, 0.8766, 0]], "relaxed_in": "r²SCAN", "starting_structure": "a calculated one from the Materials Project"}, "values": {"magnetic_order": "antiferromagnetic", "kind_of_order_is_decided_in_this_method": true, "net_moment_μB_per_formula_unit": 0.0, "site_moments_μB": {"Ni1": [0.54, -0.54], "Ni2": [0.62, -0.62], "Ni3": [0.46, -0.46]}, "list_of_orders": [{"order": "the ground state's order (spins opposed in none of the Ni1–Ni2 pairs at 2.45 Å, all of the Ni3–Ni3 pairs at 2.48 Å, none of the Ni2–Ni2 pairs at 2.58 Å and none at 3.65 Å)", "energy_meV_per_magnetic_atom": -6.7}, {"order": "parallel spins", "energy_meV_per_magnetic_atom": 0}, {"order": "spins opposed in none of the Ni3–Ni3 pairs at 2.48 Å, half of the Ni2–Ni2 pairs at 2.58 Å and all at 3.65 Å (0.4 μB on only 2/3 of the Ni)", "energy_meV_per_magnetic_atom": 13.2}]}, "ground_state": {"method": "r²SCAN", "program": "dft", "energy_above_hull_meV_per_atom": 0}, "notes_on_the_results": {"notes": ["By their coarse meshes of k-points, the list's energies can be several meV off.", "Spins are parallel out to 2.45 Å, and opposed in all of the Ni3–Ni3 pairs at 2.49 Å and in none of the Ni2–Ni3 pairs at 2.51 Å. The spins form (001) layers 1.2 to 2.5 Å apart, three up and three down.", "This is the lowest state found from 85 collinear starts. The list's distances and energies, per Ni, are from rougher runs with fewer k-points, on the structure relaxed from parallel spins. With the two compared states relaxed and with the full k-points, this state lies 7.1 meV per Ni below parallel spins. The list leaves out further states, from +13.3 up."]}}